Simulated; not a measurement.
{"formula": "Ti4ZnGa11", "space_group": "P4mm", "property": "relaxed structure and formation energy", "method": {"name": "r²SCAN", "program": "dft", "known_error": "On alloys and other crystals with few anions or none in our tests, it missed measured formation enthalpies by 0.05 eV per atom and volumes by 1.5% on average. Its competing phases and elements may have used any of our builds. Put on one zero, their energies agreed within 0.13 meV per atom in nine of ten, but about one magnetic run in fifty ended in another state."}, "notes": ["A learned potential took the relaxation's first steps, and DFT finished it. No distortion of lower symmetry was looked for, except any that an order of spins or orbitals brings, so the crystal may be unstable against one.", "The hull is built from a list of measured and predicted phases of these elements, in the same method. Most of those were relaxed by a learned potential and then loosely by DFT, which in a few left the potential's cell as it was.", "In our tests the cohesive energies of 22 transition metals missed by 0.4 eV per atom on average, and a compound carries its elements' errors in proportion.", "The states at the Fermi level are averaged over about 0.1 eV.", "A label such as Ti1 counts that element's sites, in the structure's order.", "The formation energy is relative to ω-Ti (lower in r²SCAN than its usual form), hcp Zn and α-Ga.", "Our list of phases has no other structure of this formula, so none was compared."], "structure": {"cell": {"a": 3.834, "c": 16.656}, "sites": [["Ti", "1a", 0, 0, 0], ["Ti", "1a", 0, 0, 0.2365], ["Ti", "1b", 0.5, 0.5, 0.5007], ["Ti", "1b", 0.5, 0.5, 0.7344], ["Zn", "1a", 0, 0, 0.495], ["Ga", "1a", 0, 0, 0.7387], ["Ga", "1b", 0.5, 0.5, 0.2475], ["Ga", "1b", 0.5, 0.5, 0.9956], ["Ga", "2c", 0.5, 0, 0.1193], ["Ga", "2c", 0.5, 0, 0.3738], ["Ga", "2c", 0.5, 0, 0.6145], ["Ga", "2c", 0.5, 0, 0.867]], "relaxed_in": "r²SCAN", "before_relaxation": {"source": "a calculated one, made by putting other elements into a structure from the Materials Project or the Crystallography Open Database and relaxing it with the learned potential PET-OMat", "space_group": "P4mm", "cell": {"a": 3.888, "c": 16.759}, "sites": [["Ti", "1a", 0, 0, 0], ["Ti", "1a", 0, 0, 0.2351], ["Ti", "1b", 0.5, 0.5, 0.4998], ["Ti", "1b", 0.5, 0.5, 0.7304], ["Zn", "1a", 0, 0, 0.4943], ["Ga", "1a", 0, 0, 0.7382], ["Ga", "1b", 0.5, 0.5, 0.2458], ["Ga", "1b", 0.5, 0.5, 0.9934], ["Ga", "2c", 0.5, 0, 0.1184], ["Ga", "2c", 0.5, 0, 0.3725], ["Ga", "2c", 0.5, 0, 0.613], ["Ga", "2c", 0.5, 0, 0.865]]}}, "values": {"formation_energy_eV_per_atom": -0.385, "energy_above_hull_meV_per_atom": 16, "cohesive_energy_eV_per_atom": 3.6, "band_gap_eV": 0.0, "states_at_fermi_level_per_eV_per_atom": 0.27, "unenhanced_sommerfeld_coefficient_mJ_per_K2_per_mol_of_atoms": 0.63, "density_g_per_cm3": 6.94, "volume_Å3_per_atom": 15.3, "magnetic_order": "none", "dimensions_of_bonding": 3, "is_polar": true, "nearest_neighbours_Å": {"Ti–Ga": 2.7, "Ga–Ga": 2.71, "Ti–Zn": 2.71}, "neighbours": {"Ti1, Ti2 and Ti4": "12 Ga at 2.71 to 2.98 Å [cuboctahedron]", "Ti3": "8 Ga (4 at 2.70 and 4 at 2.85 Å) and 4 Zn at 2.71 Å [cuboctahedron]", "Zn": "4 Ti at 2.71 Å and 8 Ga (4 at 2.76 and 4 at 2.78 Å) [cuboctahedron]", "Ga1, Ga2 and Ga3": "4 Ti at 2.71 to 2.72 Å and 8 Ga at 2.81 to 2.87 Å [cuboctahedron]", "Ga4 and Ga7": "8 Ga at 2.71 to 2.87 Å and 4 Ti at 2.74 to 2.93 Å [cuboctahedron]", "Ga5": "6 Ga (4 at 2.71 and 2 at 2.85 Å), 2 Zn at 2.78 Å and 4 Ti (2 at 2.85 and 2 at 2.98 Å) [cuboctahedron]", "Ga6": "4 Ti (2 at 2.70 and 2 at 2.77 Å), 6 Ga (4 at 2.71 and 2 at 2.82 Å) and 2 Zn at 2.76 Å [cuboctahedron]"}, "shortest_distances_of_other_pairs_Å": {"Ti–Ti": 3.83, "Zn–Zn": 3.83}, "lowest_mixture_of_other_formulas": [{"formula": "TiGa3", "space_group": "I4/mmm", "share_of_atoms": 0.75, "formation_energy_eV_per_atom": -0.397, "structure_is_from": "the Materials Project"}, {"formula": "TiZnGa2", "space_group": "P4/mmm", "share_of_atoms": 0.25, "formation_energy_eV_per_atom": -0.412, "structure_is_from": "the Materials Project"}], "energy_above_that_mixture_meV_per_atom": 16}, "notes_on_the_results": {"notes": ["No lower state came from starting with parallel or opposed spins."]}, "run_times": {"relaxation_and_ground_state": ["The learned potential PET-MAD, first guess at the structure, which DFT may not use (16 atoms): 13 s on 4 vCPUs (Intel Xeon).", "r²SCAN single point, 4 runs (16 atoms): from 14 s (243 k-points, light settings) to 41 s (36 k-points, spin-polarised) on 4 vCPUs (Intel Xeon), summing to 1.7 min.", "r²SCAN single point, 10 runs: from 10 s (16 atoms, 243 k-points, spin-polarised, light settings) to 37 s (32 atoms, 100 k-points, spin-polarised, light settings) on 16 vCPUs, summing to 2.9 min.", "r²SCAN relaxation (16 atoms, 196 k-points, 5 steps): 59 s on 4 vCPUs (Intel Xeon Platinum 8259CL).", "r²SCAN single point with band energies (16 atoms, 200 k-points, bands at 111 k-points): 59 s on 4 vCPUs (AMD EPYC).", "Together these used 62 vCPU-minutes."]}}